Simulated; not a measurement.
{"formula": "Ag5Au12Ga2", "space_group": "C2/m", "property": "Bader charges", "method": {"name": "r²SCAN, with Bader's analysis of the density", "program": "our DFT code", "known_error": "In our tests on over 100 crystals, our DFT code's and VASP's mean charges of an element differed by 0.01 e in the median, and by about 0.3 e at most, in perchlorates, where our DFT code's match a calculation with all the electrons."}, "notes": ["A Bader charge is not an oxidation state: in a salt it's usually smaller, and in an alloy it also counts how the atoms share the space.", "Our own script averages the atoms' charges, and gives any maximum of the density on a bond between two like atoms of a non-metal or metalloid to those atoms.", "Electrons between the atoms, as in an electride, count as an atom's unless the density has a maximum there.", "The values leave out spin–orbit coupling."], "structure": {"cell": {"a": 13.368, "b": 9.151, "c": 5.523, "beta": 97.01}, "sites": [["Ag", "2a", 0, 0, 0], ["Ag", "4i", 0.2237, 0, 0.0385], ["Ag", "4i", 0.3143, 0, 0.586], ["Au", "4i", 0.103, 0, 0.4729], ["Au", "4i", 0.4549, 0, 0.2322], ["Au", "8j", 0.0998, 0.2656, 0.1283], ["Au", "8j", 0.1916, 0.2484, 0.708], ["Ga", "4h", 0, 0.2538, 0.5]], "relaxed_in": "r²SCAN", "starting_structure": "a calculated one from the Alexandria database"}, "values": {"mean_charges_e": {"Ag": 0.25, "Au": -0.24, "Ga": 0.79}, "mean_basin_volumes_Å3": {"Ag": 16.3, "Au": 19.2, "Ga": 11.9}}, "ground_state": {"method": "r²SCAN", "program": "our DFT code", "energy_above_hull_meV_per_atom": 34, "magnetic_order": "none"}, "run_times": {"this_property": ["Our DFT code, r²SCAN single point with Bader charges (19 atoms, 288 k-points): 77 s on 16 vCPUs (Intel Xeon)."]}}